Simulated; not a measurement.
{"material": "amorphous Si₃N₄ on monolayer MoS₂", "family": "amorphous insulators on monolayer channels", "design": {"channel": "MoS2", "host": "Si", "guest": null, "share": 0.3, "nitrogen": 1}, "what": "one periodic stack of amorphous Si₃N₄ and monolayer MoS₂, with two interfaces", "formula": "Mo12H8N88S24Si64", "method": "A stack is periodic, with one perfect trigonal prismatic sheet of 12 formula units between the two faces of a film of the insulator. The film was melted and quenched alone by the learned potential PET-MAD, with every mass set to 25 u, and four hydrogens on each face, which extra anions balance (two H₂O in an oxide). Restraints kept it within 21 Å, the anions apart, and each hydrogen on an anion near its face. That potential, with D3's dispersion, laid the sheet on the film and set the stack's height. Then r²SCAN+rVV10 relaxed its atoms for up to about eight steps at Γ, and r²SCAN at one other k-point lined up the sheet and the film's middle by the potentials at their atoms. The insulator's edges are medians over 4 cells of the glass alone, which PET-MAD quenched and r²SCAN relaxed. They are from PBE0 with 1/ε∞ of exact exchange, in one snapshot of PET-MAD's zero-point and 300 K vibrations. The sheet is cut from the 2H crystal, as r²SCAN+rVV10 relaxes that. Its edges are the free sheet's in HSE06, each moved as spin–orbit coupling moves r²SCAN's. The code is our DFT code, but for the crystal, the spin–orbit shifts and the glass's ε∞, which are VASP's.", "check_against_measurements": {"summary": "This method failed its check, against 20 barriers for holes by photoemission on MoS₂ and WS₂ of one or more layers. A change of insulator was 1.31 eV off (root mean square), where 0.5 was allowed and predicting no change gives 1.28. The values were 1.0 eV off, and the worst, one each of TiO₂ and ZnO, 2.5 eV. Three changes of channel on silica were 0.95 eV off, against 0.57. Six conduction edges by internal photoemission were from 0.4 eV too low to 1.4 eV too high. These figures are from before hydrogen was tethered to the anions in the melt. The channel's gap, which the barrier for electrons subtracts, is unchecked, as are the density, the permittivity and the bonds.", "properties": {}}, "caveats": ["The barriers rest on the dipoles of the film's faces, which the potential and the assumed amount of hydrogen set, and the standard errors leave that out. The potential feels no long-range field, and nothing keeps a film unpolarised. So a stack's barriers are for the film's middle, between faces whose own can differ by 2 eV. An insulator that is grown on a sheet may meet it quite differently, and its screening of the sheet's gap isn't included.", "A stack has a gap if r²SCAN gives it over 0.3 eV at its one k-point. The others are averaged in, and the mean is unsound if they are the majority.", "By our own rule, a cell is partly crystallised if its cations' strongest Bragg peak is over half a perfect crystal's. Glassy ones have 0.15 to 0.4 of it, and some lie between.", "The hybrid's gaps of these glasses can miss those of real films by about 2 eV either way. Silica's is 9.9 eV against a measured 8.9 (Afanas'ev and Stesmans, 2000).", "The quick quench leaves defects in some films, such as molecules of water, or silicon with under four anions."], "this_stack": {"electron_barrier_ev": 1.384, "hole_barrier_ev": 1.182, "r2scan_gap_at_one_k_point_ev": 0.012}, "mean_of_all_stacks": {"electron_barrier_ev": 1.684, "hole_barrier_ev": 0.883, "percent_with_a_gap": 62.5}, "partly_crystallised": false, "strongest_bragg_peak_of_the_cations": 0.178, "closest_pair_across_without_hydrogen": {"atoms": "S–N", "angstrom": 3.15}, "hydrogens_on_no_anion": 0, "oxygens_with_two_or_more_hydrogens": 0, "silicons_with_under_four_anions": 5, "quench_ps": 13.8, "structure_from_learned_potential": {"lattice_angstrom": [[11.0, 0.0, 0.0], [-5.5, 9.526, 0.0], [0.0, 0.0, 26.717]], "sites_fractional": [["Mo", 0.1573, 0.6558, 0.0508], ["S", 0.8292, 0.3259, 0.995], ["S", 0.827, 0.3253, 0.1109], ["Mo", 0.3258, 0.9915, 0.0515], ["S", 0.9912, 0.6579, 0.9934], ["S", 0.9946, 0.6585, 0.1104], ["Mo", 0.1598, 0.1574, 0.0525], ["S", 0.8263, 0.8246, 0.9946], ["S", 0.8272, 0.8252, 0.111], ["Mo", 0.3257, 0.4911, 0.0521], ["S", 0.9934, 0.1579, 0.9946], ["S", 0.9936, 0.1582, 0.1109], ["Mo", 0.4941, 0.8248, 0.0509], ["S", 0.1589, 0.4893, 0.9934], ["S", 0.16, 0.4927, 0.1104], ["Mo", 0.4934, 0.3252, 0.0526], ["S", 0.1585, 0.991, 0.9938], ["S", 0.1607, 0.991, 0.1106], ["Mo", 0.6596, 0.6584, 0.053], ["S", 0.3265, 0.324, 0.9942], ["S", 0.3262, 0.3252, 0.1106], ["Mo", 0.8265, 0.9915, 0.0527], ["S", 0.4937, 0.6569, 0.9938], ["S", 0.4916, 0.6588, 0.1102], ["Mo", 0.6604, 0.1585, 0.0524], ["S", 0.3261, 0.8246, 0.9927], ["S", 0.3247, 0.8221, 0.1068], ["Mo", 0.8272, 0.4922, 0.0526], ["S", 0.4932, 0.1585, 0.9945], ["S", 0.4926, 0.1575, 0.1104], ["Mo", 0.9935, 0.8241, 0.0525], ["S", 0.6602, 0.4936, 0.9951], ["S", 0.66, 0.4918, 0.111], ["Mo", 0.994, 0.3248, 0.0528], ["S", 0.662, 0.9933, 0.9938], ["S", 0.6585, 0.9908, 0.1102], ["Si", 0.5734, 0.6307, 0.4803], ["N", 0.6517, 0.6961, 0.5388], ["Si", 0.6594, 0.1889, 0.4696], ["N", 0.692, 0.7935, 0.3466], ["Si", 0.1544, 0.2878, 0.7705], ["Si", 0.234, 0.1576, 0.3881], ["Si", 0.9184, 0.5982, 0.702], ["N", 0.9236, 0.2598, 0.3679], ["N", 0.5599, 0.3988, 0.7323], ["Si", 0.0315, 0.7915, 0.6154], ["N", 0.8273, 0.0742, 0.2997], ["Si", 0.7688, 0.8266, 0.4035], ["N", 0.4223, 0.1986, 0.8424], ["N", 0.5489, 0.8089, 0.2808], ["Si", 0.367, 0.3011, 0.5974], ["Si", 0.7949, 0.7913, 0.6575], ["Si", 0.5107, 0.4924, 0.7729], ["N", 0.4435, 0.9808, 0.6541], ["Si", 0.9847, 0.4461, 0.3797], ["N", 0.834, 0.2228, 0.4662], ["N", 0.7702, 0.9843, 0.5689], ["N", 0.1516, 0.7596, 0.4062], ["Si", 0.2927, 0.4527, 0.28], ["N", 0.7191, 0.3675, 0.8088], ["N", 0.3714, 0.9236, 0.5599], ["N", 0.0629, 0.2174, 0.7143], ["Si", 0.3871, 0.7815, 0.2607], ["N", 0.3292, 0.374, 0.7567], ["N", 0.8492, 0.8618, 0.2536], ["N", 0.121, 0.1609, 0.3403], ["N", 0.9785, 0.4996, 0.8664], ["N", 0.0343, 0.1824, 0.6071], ["Si", 0.0114, 0.0288, 0.4598], ["N", 0.4154, 0.5259, 0.3301], ["N", 0.5412, 0.4285, 0.5856], ["N", 0.8737, 0.7532, 0.4143], ["N", 0.8218, 0.1711, 0.664], ["Si", 0.2245, 0.8808, 0.252], ["Si", 0.5451, 0.7331, 0.7046], ["N", 0.6159, 0.6948, 0.6482], ["Si", 0.003, 0.2064, 0.3193], ["N", 0.6062, 0.2639, 0.426], ["Si", 0.4002, 0.8507, 0.6983], ["Si", 0.1143, 0.6419, 0.4552], ["N", 0.1125, 0.4078, 0.5314], ["Si", 0.0484, 0.8416, 0.3898], ["N", 0.1953, 0.9266, 0.8184], ["N", 0.2473, 0.6833, 0.4979], ["Si", 0.624, 0.0363, 0.7652], ["Si", 0.2838, 0.5564, 0.5287], ["N", 0.5857, 0.668, 0.7575], ["N", 0.4959, 0.9852, 0.8143], ["N", 0.0806, 0.2101, 0.4809], ["N", 0.3814, 0.6915, 0.681], ["N", 0.3985, 0.1659, 0.5932], ["N", 0.0789, 0.9589, 0.7367], ["N", 0.4137, 0.7614, 0.3805], ["Si", 0.3366, 0.0005, 0.6118], ["N", 0.1384, 0.4521, 0.65], ["N", 0.2703, 0.8608, 0.7288], ["Si", 0.1039, 0.5058, 0.2761], ["Si", 0.9322, 0.1907, 0.8176], ["N", 0.1841, 0.0185, 0.2586], ["Si", 0.8324, 0.1265, 0.4144], ["N", 0.0101, 0.646, 0.6476], ["N", 0.5504, 0.9938, 0.471], ["N", 0.1752, 0.9349, 0.64], ["N", 0.6293, 0.259, 0.6402], ["N", 0.1128, 0.5584, 0.3392], ["Si", 0.8528, 0.07, 0.6212], ["Si", 0.7365, 0.89, 0.2906], ["Si", 0.0956, 0.5175, 0.8255], ["Si", 0.5465, 0.8831, 0.4209], ["N", 0.5907, 0.4296, 0.3623], ["N", 0.2667, 0.2777, 0.5457], ["N", 0.0678, 0.3613, 0.8006], ["N", 0.8448, 0.4763, 0.3896], ["N", 0.8805, 0.0042, 0.4205], ["N", 0.8804, 0.7999, 0.6017], ["N", 0.2269, 0.6674, 0.8059], ["Si", 0.1326, 0.2957, 0.658], ["N", 0.0179, 0.852, 0.3315], ["Si", 0.5315, 0.3694, 0.4242], ["Si", 0.0051, 0.8663, 0.2702], ["N", 0.3627, 0.885, 0.2187], ["N", 0.8445, 0.9612, 0.6732], ["Si", 0.3739, 0.041, 0.8254], ["Si", 0.8029, 0.8559, 0.5538], ["N", 0.6885, 0.2504, 0.3176], ["Si", 0.171, 0.7684, 0.7809], ["N", 0.6113, 0.1678, 0.735], ["Si", 0.2942, 0.593, 0.6318], ["Si", 0.1025, 0.2509, 0.5511], ["N", 0.8281, 0.4206, 0.7064], ["Si", 0.2438, 0.162, 0.2942], ["N", 0.5589, 0.8923, 0.7265], ["N", 0.1313, 0.0066, 0.4246], ["N", 0.5591, 0.4887, 0.834], ["N", 0.8378, 0.7035, 0.6994], ["N", 0.3497, 0.285, 0.4346], ["Si", 0.3862, 0.3044, 0.7094], ["N", 0.0952, 0.7947, 0.555], ["N", 0.9733, 0.4898, 0.2393], ["Si", 0.8187, 0.3636, 0.861], ["Si", 0.2176, 0.9742, 0.7036], ["N", 0.67, 0.0346, 0.387], ["Si", 0.9826, 0.7743, 0.511], ["Si", 0.0108, 0.3379, 0.4785], ["Si", 0.9377, 0.7933, 0.7482], ["Si", 0.8803, 0.1043, 0.7116], ["N", 0.3595, 0.1961, 0.3437], ["N", 0.9532, 0.6326, 0.478], ["N", 0.6087, 0.1967, 0.532], ["N", 0.6834, 0.3521, 0.8977], ["Si", 0.6844, 0.3426, 0.3654], ["N", 0.6418, 0.5238, 0.4567], ["Si", 0.5149, 0.1396, 0.683], ["N", 0.3857, 0.5186, 0.4862], ["Si", 0.5101, 0.7087, 0.3379], ["N", 0.887, 0.3951, 0.5988], ["Si", 0.6859, 0.3462, 0.7476], ["Si", 0.5561, 0.598, 0.5912], ["N", 0.0534, 0.7672, 0.2359], ["N", 0.3867, 0.5753, 0.583], ["N", 0.291, 0.8267, 0.3034], ["Si", 0.736, 0.1377, 0.3329], ["Si", 0.5765, 0.2839, 0.5838], ["N", 0.2037, 0.647, 0.5938], ["N", 0.1063, 0.3496, 0.2829], ["Si", 0.5215, 0.0163, 0.5305], ["N", 0.2811, 0.5957, 0.2557], ["Si", 0.232, 0.7636, 0.5495], ["Si", 0.4471, 0.3824, 0.3263], ["N", 0.3507, 0.3325, 0.2696], ["N", 0.3622, 0.1402, 0.7034], ["Si", 0.2921, 0.3357, 0.4847], ["N", 0.8068, 0.0926, 0.7705], ["N", 0.0679, 0.14, 0.8125], ["N", 0.3067, 0.3264, 0.6538], ["Si", 0.5802, 0.3422, 0.8477], ["N", 0.067, 0.4738, 0.437], ["Si", 0.0406, 0.5199, 0.6188], ["N", 0.885, 0.8419, 0.8005], ["N", 0.0003, 0.6807, 0.7577], ["N", 0.9378, 0.9004, 0.5073], ["N", 0.8325, 0.208, 0.8631], ["Si", 0.7052, 0.7802, 0.812], ["Si", 0.0698, 0.9874, 0.8011], ["Si", 0.8171, 0.5843, 0.4317], ["Si", 0.2441, 0.7321, 0.357], ["N", 0.6216, 0.7766, 0.442], ["Si", 0.8029, 0.3152, 0.6516], ["H", 0.8745, 0.4131, 0.2478], ["H", 0.3835, 0.9001, 0.182], ["H", 0.9793, 0.5861, 0.2329], ["H", 0.8305, 0.851, 0.2162], ["H", 0.7415, 0.1183, 0.8708], ["H", 0.6501, 0.3061, 0.9311], ["H", 0.5059, 0.5116, 0.8599], ["H", 0.4553, 0.8807, 0.822]]}, "structure_after_r2scan": {"lattice_angstrom": [[11.0, 0.0, 0.0], [-5.5, 9.526, 0.0], [0.0, 0.0, 26.717]], "sites_fractional": [["Mo", 0.0784, 0.5837, 0.0576], ["S", 0.7474, 0.2507, 0.0009], ["S", 0.747, 0.2522, 0.1172], ["Mo", 0.246, 0.918, 0.058], ["S", 0.912, 0.5845, 0.9994], ["S", 0.9131, 0.585, 0.1166], ["Mo", 0.0801, 0.085, 0.0584], ["S", 0.7466, 0.7521, 0.9999], ["S", 0.7476, 0.7526, 0.1169], ["Mo", 0.2463, 0.4186, 0.0583], ["S", 0.9138, 0.0854, 0.9999], ["S", 0.9139, 0.085, 0.1171], ["Mo", 0.4125, 0.7515, 0.058], ["S", 0.0795, 0.4173, 0.9995], ["S", 0.0803, 0.419, 0.1169], ["Mo", 0.4126, 0.2523, 0.0585], ["S", 0.0798, 0.9185, 0.9996], ["S", 0.08, 0.9179, 0.1168], ["Mo", 0.5798, 0.5862, 0.0587], ["S", 0.2464, 0.2519, 0.9999], ["S", 0.246, 0.2521, 0.1171], ["Mo", 0.7472, 0.9189, 0.0583], ["S", 0.4133, 0.5853, 0.9998], ["S", 0.4127, 0.5857, 0.117], ["Mo", 0.5798, 0.0851, 0.0586], ["S", 0.2458, 0.7512, 0.9992], ["S", 0.2435, 0.7489, 0.1157], ["Mo", 0.7463, 0.4187, 0.0585], ["S", 0.4137, 0.086, 0.9998], ["S", 0.4125, 0.086, 0.1164], ["Mo", 0.9134, 0.7515, 0.0582], ["S", 0.5783, 0.4195, 0.0006], ["S", 0.5797, 0.4191, 0.1171], ["Mo", 0.9142, 0.2518, 0.0587], ["S", 0.5801, 0.919, 0.9999], ["S", 0.5802, 0.9179, 0.1166], ["Si", 0.5905, 0.6469, 0.479], ["N", 0.6706, 0.7119, 0.5375], ["Si", 0.6773, 0.2064, 0.4671], ["N", 0.7092, 0.8109, 0.3449], ["Si", 0.1716, 0.3028, 0.7697], ["Si", 0.251, 0.1722, 0.3851], ["Si", 0.938, 0.6142, 0.7018], ["N", 0.9415, 0.2752, 0.3657], ["N", 0.5783, 0.4151, 0.7315], ["Si", 0.0479, 0.806, 0.6147], ["N", 0.8436, 0.0894, 0.2972], ["Si", 0.7855, 0.8423, 0.4021], ["N", 0.4455, 0.2257, 0.8395], ["N", 0.5665, 0.8227, 0.2783], ["Si", 0.3848, 0.3183, 0.5958], ["Si", 0.8133, 0.8063, 0.657], ["Si", 0.5259, 0.5061, 0.7709], ["N", 0.4594, 0.9958, 0.653], ["Si", 0.0017, 0.4613, 0.3779], ["N", 0.8515, 0.2384, 0.4646], ["N", 0.7953, 0.0022, 0.5679], ["N", 0.1673, 0.7736, 0.4043], ["Si", 0.3096, 0.4687, 0.2777], ["N", 0.7421, 0.3899, 0.8078], ["N", 0.3817, 0.9396, 0.5585], ["N", 0.082, 0.2327, 0.7138], ["Si", 0.4053, 0.7954, 0.2579], ["N", 0.3472, 0.3895, 0.7558], ["N", 0.8685, 0.8769, 0.2523], ["N", 0.1367, 0.1739, 0.3368], ["N", 0.0024, 0.5208, 0.8656], ["N", 0.0556, 0.1994, 0.6065], ["Si", 0.0293, 0.0435, 0.4584], ["N", 0.4332, 0.5418, 0.3274], ["N", 0.5598, 0.4449, 0.5842], ["N", 0.8894, 0.7679, 0.4122], ["N", 0.842, 0.1872, 0.6631], ["Si", 0.2461, 0.8989, 0.2501], ["Si", 0.5646, 0.7534, 0.7031], ["N", 0.6341, 0.711, 0.6477], ["Si", 0.0191, 0.2212, 0.3167], ["N", 0.6224, 0.2798, 0.4233], ["Si", 0.4171, 0.8673, 0.6978], ["Si", 0.1308, 0.6567, 0.4538], ["N", 0.13, 0.4228, 0.5301], ["Si", 0.0651, 0.8567, 0.3883], ["N", 0.2164, 0.9482, 0.8184], ["N", 0.2637, 0.6989, 0.4968], ["Si", 0.642, 0.0546, 0.7651], ["Si", 0.3014, 0.5729, 0.5281], ["N", 0.6038, 0.6845, 0.7568], ["N", 0.5146, 0.007, 0.8143], ["N", 0.0984, 0.225, 0.4794], ["N", 0.4006, 0.7091, 0.6801], ["N", 0.4158, 0.1826, 0.5927], ["N", 0.0957, 0.9753, 0.7373], ["N", 0.431, 0.7789, 0.3777], ["Si", 0.3516, 0.0164, 0.6112], ["N", 0.1578, 0.4683, 0.6496], ["N", 0.2877, 0.8781, 0.7284], ["Si", 0.1197, 0.5211, 0.2738], ["Si", 0.9506, 0.2087, 0.8173], ["N", 0.2019, 0.0333, 0.2553], ["Si", 0.8506, 0.1418, 0.413], ["N", 0.0281, 0.6613, 0.6472], ["N", 0.5631, 0.0102, 0.4684], ["N", 0.1906, 0.9504, 0.6396], ["N", 0.6478, 0.2742, 0.639], ["N", 0.1288, 0.5744, 0.3368], ["Si", 0.8744, 0.0859, 0.6204], ["Si", 0.7539, 0.9051, 0.2886], ["Si", 0.1173, 0.5363, 0.8241], ["Si", 0.5632, 0.8993, 0.4189], ["N", 0.6063, 0.4433, 0.3595], ["N", 0.2857, 0.294, 0.5436], ["N", 0.0878, 0.379, 0.8001], ["N", 0.8612, 0.4901, 0.3875], ["N", 0.8982, 0.0194, 0.419], ["N", 0.8966, 0.8128, 0.6011], ["N", 0.2493, 0.6868, 0.8055], ["Si", 0.1517, 0.3117, 0.6574], ["N", 0.0437, 0.8688, 0.3292], ["Si", 0.5478, 0.3858, 0.4217], ["Si", 0.0251, 0.8832, 0.2688], ["N", 0.3833, 0.9024, 0.2166], ["N", 0.8627, 0.9764, 0.6729], ["Si", 0.3949, 0.0654, 0.8248], ["Si", 0.8229, 0.8717, 0.5526], ["N", 0.7046, 0.2641, 0.315], ["Si", 0.1921, 0.7873, 0.781], ["N", 0.6298, 0.1849, 0.7341], ["Si", 0.3137, 0.6091, 0.6309], ["Si", 0.1209, 0.2661, 0.5499], ["N", 0.8476, 0.4367, 0.7056], ["Si", 0.2612, 0.1789, 0.2907], ["N", 0.5758, 0.9093, 0.7267], ["N", 0.1488, 0.0229, 0.422], ["N", 0.5858, 0.5182, 0.8323], ["N", 0.8573, 0.7197, 0.6994], ["N", 0.3648, 0.3031, 0.4311], ["Si", 0.4044, 0.32, 0.7079], ["N", 0.1066, 0.8031, 0.5544], ["N", 0.9883, 0.503, 0.2368], ["Si", 0.8412, 0.3856, 0.8602], ["Si", 0.234, 0.9905, 0.7032], ["N", 0.6881, 0.0516, 0.3855], ["Si", 0.9969, 0.7859, 0.5098], ["Si", 0.029, 0.3543, 0.477], ["Si", 0.9566, 0.8083, 0.7483], ["Si", 0.8985, 0.1197, 0.7112], ["N", 0.3755, 0.2102, 0.3403], ["N", 0.9691, 0.6459, 0.4758], ["N", 0.6215, 0.2141, 0.5292], ["N", 0.7069, 0.3768, 0.8966], ["Si", 0.7008, 0.3571, 0.3627], ["N", 0.6576, 0.5394, 0.4545], ["Si", 0.5327, 0.1555, 0.6819], ["N", 0.4031, 0.535, 0.4851], ["Si", 0.5272, 0.724, 0.336], ["N", 0.9067, 0.4119, 0.5985], ["Si", 0.7059, 0.3631, 0.7466], ["Si", 0.5753, 0.6145, 0.5901], ["N", 0.0733, 0.7817, 0.2344], ["N", 0.4058, 0.5914, 0.5821], ["N", 0.3078, 0.84, 0.3006], ["Si", 0.7533, 0.1528, 0.3311], ["Si", 0.5936, 0.3004, 0.5828], ["N", 0.2227, 0.6623, 0.593], ["N", 0.1234, 0.3658, 0.2808], ["Si", 0.5227, 0.0358, 0.5256], ["N", 0.297, 0.6105, 0.2532], ["Si", 0.2455, 0.7767, 0.5487], ["Si", 0.4636, 0.3977, 0.3238], ["N", 0.3673, 0.3493, 0.2668], ["N", 0.3797, 0.1561, 0.7031], ["Si", 0.3096, 0.3523, 0.4826], ["N", 0.8249, 0.1094, 0.7704], ["N", 0.0841, 0.1554, 0.8123], ["N", 0.3263, 0.3438, 0.6527], ["Si", 0.6048, 0.3661, 0.8468], ["N", 0.0853, 0.489, 0.435], ["Si", 0.0608, 0.5362, 0.619], ["N", 0.9008, 0.853, 0.8014], ["N", 0.0207, 0.6967, 0.7576], ["N", 0.9569, 0.9152, 0.5057], ["N", 0.8548, 0.2299, 0.8633], ["Si", 0.7186, 0.773, 0.8105], ["Si", 0.0881, 0.0032, 0.8016], ["Si", 0.8338, 0.5991, 0.4297], ["Si", 0.2599, 0.7467, 0.355], ["N", 0.6376, 0.7928, 0.4403], ["Si", 0.8207, 0.3301, 0.6511], ["H", 0.8906, 0.4201, 0.2422], ["H", 0.4083, 0.9225, 0.1804], ["H", 0.9903, 0.596, 0.2288], ["H", 0.8499, 0.8671, 0.2148], ["H", 0.7638, 0.1419, 0.8728], ["H", 0.6836, 0.3533, 0.9328], ["H", 0.5237, 0.5305, 0.8578], ["H", 0.4711, 0.9022, 0.8223]]}, "definitions": "The barrier for holes is the channel's valence edge less the insulator's, and that for electrons is the insulator's conduction edge less the channel's. By our own rule, the glass's valence edge passes over one filled level for every 20 anions, which in oxides usually puts it 0.2 to 0.7 eV under the highest, and with nitrogen can put it further. Its conduction edge passes over up to as many empty levels that are spread over fewer than ten atoms.", "run_times": ["r²SCAN and HSE06 on the channel in our DFT code, 2 runs (3 to 12 atoms): 8 to 30 s each on 16 vCPUs (AMD EPYC, Intel Xeon).", "melt, quench and vibrations of the glass with PET-MAD, 6 runs (133 atoms): 1,193 to 2,616 s each on 4 vCPUs (AMD EPYC, Intel Xeon).", "r²SCAN relaxation of the glass in our DFT code, 4 runs (133 atoms): 79 to 290 s each on 16 vCPUs (AMD EPYC, Intel Xeon).", "levels of the glass in our DFT code, once with HSE06 and twice with dielectric-dependent PBE0, 4 runs (133 atoms): 159 to 554 s each on 16 vCPUs (AMD EPYC).", "r²SCAN relaxation of the glass in our DFT code, with no result, 2 runs: 426 to 489 s each on 16 vCPUs (AMD EPYC, Intel Xeon).", "melt and quench of the film with PET-MAD, 16 runs (160 atoms): 2,621 to 3,256 s each on 4 vCPUs (AMD EPYC).", "relaxation of the sheet on the film with PET-MAD and D3, 16 runs (196 atoms): 374 to 828 s each on 4 vCPUs (AMD EPYC, Intel Xeon).", "r²SCAN+rVV10 relaxation of the stack in our DFT code, 16 runs (196 atoms): 67 to 146 s each on 16 vCPUs (AMD EPYC)."]}